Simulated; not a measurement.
{"formula": "PdPtSb2", "space_group": "P-3m1", "property": "Mössbauer parameters", "of": {"nucleus": "121Sb"}, "method": {"name": "r²SCAN", "program": "dft", "known_error": "In our tests its isomer shifts missed 16 measured ones by 0.5 mm/s on average, and its quadrupole couplings missed 83 measured ones of various elements, three of them Sb's, by 10% in the median."}, "notes": ["The parameters are for atoms at rest. Velocities are for the γ ray of 37.13 keV. The coupling is eQVzz, for the ground level's tabulated quadrupole moment Q of −543 mb (Stone, IAEA, INDC(NDS)-0833, 2021).", "The isomer shift is against InSb, from the density at the nucleus by a straight line that is fitted to the measured shifts of 16 sites. In our tests that line put InSb itself at +0.47 mm/s, and not at zero. How well it ranks similar crystals hasn't been tested.", "Spin–orbit coupling is left out, which can move the gradients at and beside Pt and Sb. In our tests it moved some heavy elements' by next to nothing, and Bi's in Bi₂Se₃ by over half."], "structure": {"cell": {"a": 4.127, "c": 5.638}, "sites": [["Pd", "1a", 0, 0, 0], ["Pt", "1b", 0, 0, 0.5], ["Sb", "2d", "1/3", "2/3", 0.2585]], "relaxed_in": "r²SCAN", "starting_structure": "a guess, made by putting other elements into another crystal's structure, and relaxing or resizing it with learned potentials"}, "values": {"sites": {"Sb": {"isomer_shift_mm_per_s": -0.55, "quadrupole_coupling_mm_per_s": -1.19, "Vzz_1e21_V_per_m2": 2.71, "asymmetry": 0, "Vzz_axis": "along c"}}}, "ground_state": {"method": "r²SCAN", "program": "dft", "energy_above_hull_meV_per_atom": 39, "magnetic_order": "none"}, "notes_on_the_results": {"notes": ["By Löwdin's projections, Sb's valence shell holds 1.72 s and 3.27 p electrons, of which the p orbital along the axis of Vzz holds 1.08 electrons, and the two across it 1.10 each on average. These counts move charge from anions to cations, so they compare only between sites with like neighbours, and to about 0.03 electron. In our tests an imbalance of under 0.2 electron followed the gradient poorly. In a few test crystals an s electron was worth about −19 mm/s of shift, and a p electron +1."]}, "run_times": {"this_property": ["r²SCAN single point with electric field gradients, 2 runs (4 atoms): 10 s (6,000 k-points) and 20 s (13,122 k-points) on 16 vCPUs (AMD EPYC).", "r²SCAN single point (4 atoms, 3,072 k-points): 25 s on 4 vCPUs (AMD EPYC).", "Together these used 9.7 vCPU-minutes."]}}